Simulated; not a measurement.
{"film": "amorphous HfSiO₄", "guest": "W", "charge": "0", "method": "Plane-wave PAW DFT in our DFT code, at Γ, in fixed periodic cells with one added atom of the guest. Many starts were proposed by a learned potential, and r²SCAN found every structure here, with a cutoff of 330 eV, coarse grids and a held total spin. Energies are single points at those structures, with a free spin and the program's search for lower electronic states, in r²SCAN, r²SCAN+rVV10 and PBEsol at 570 eV, and in HSE06 and DD-PBE0 at 510 eV. (The cutoffs are smooth, and the program's warnings quote their upper ends, 10% higher.) Another method may prefer another site, spin or path than r²SCAN's. DD-PBE0 is PBE0 with 1/ε∞ of exact exchange, here 0.33. A full shell with a wide gap was tested for a magnetic state only in r²SCAN. There is no spin–orbit coupling, and no thermal or zero-point term. A cell's highest filled and lowest empty Kohn–Sham levels are given where they lie at the guest, shifted for its images, which can put them outside the gap.", "cells": "The film is modelled by 6 periodic cells, with no surface, which were chosen from 8 for a low energy, a wide gap and few dangling bonds. First the learned potential PET-MAD-S 1.6 quenched them from the melt at a median rate of about 70 K/ps, with springs to keep hot anions from pairing. r²SCAN, in an earlier build of our DFT code, then aged each by keeping whichever of over 100 local disturbances lowered it, and r²SCAN+rVV10 relaxed it to zero stress. This record uses 3 of them.", "check_against_measurements": "This film and charge haven't been checked. In the method's main check, which it missed, singly charged ions' barriers in SiO₂ and As₂Se₃ were about a quarter too low. Six looser comparisons were from 56% too low to 31% too high, and four disputed or doubtful measurements were missed by factors of 2 to 9.", "known_errors": "Cells' barriers scatter by a median 21% of their mean. A missed chain leaves a barrier too high, and a missed site too low. Searched twice as hard from another seed, 11 barriers under 2.8 eV moved by a mean of 7% (37% at worst). Higher ones are usually too high: 11 moved by a mean of 12% (39% at worst), mostly downwards. The RPA, at r²SCAN's structures, differed from 113 full shells' barriers by a mean of 4%, and VASP's r²SCAN from 14 barriers by 1%. In cells four times as large, 9 barriers at charge +1 moved by a mean of 1.4%, and 3 other saddles weren't found again. Real films have rarer and deeper traps, and other defects, than a few small cells do.", "film_alone": {"atoms_in_a_cell": {"Hf": 18, "O": 72, "Si": 18}, "density_g_per_cm3": 5.52, "r²SCAN_permittivity_at_Γ_as_a_median_of_three_cells": {"static": 8.7, "optical": 3.03}, "gap_at_Γ_eV": {"r²SCAN": 4.81, "r²SCAN+rVV10": 4.77, "PBEsol": 4.25, "HSE06": 5.96, "DD-PBE0": 7.52}}, "definitions": "A cell's barrier is the highest top on the lowest chain of hops found that takes the guest from its lowest site to a site at least 10 Å away, and counts from the lowest site. The search, in r²SCAN, pulled the guest from the low sites in many directions, ran elastic bands between some of them, converged the saddles that mattered, and relaxed to both sides of each. The other methods were run only at the first site and r²SCAN's one or two highest tops, so they can miss their own highest. It's that atom's own barrier, with no field and no other defect. The charge is the whole cell's, and the barrier has no correction for its images. The film's strain energy is that of its atoms as they stand, with the guest taken away, over the untouched film. Its lasting change compares the last site with the first, each emptied and relaxed. Two of the film's atoms count as bonded up to 0.33 Å over their covalent radii's sum, unless both are Si, Ge, B or P and they share two or more N, O or C neighbours. A bond is listed as broken or made only if their distance also changes by over 0.5 Å, and a metal's contacts with metals, Si or Ge aren't listed.", "this_charge's_mean_energy_over_the_stablest_at_mid-gap_eV": {"r²SCAN": 1.7, "HSE06": 2.47}, "methods_spread_percent_of_r²SCAN's": 6, "methods_agree_on_the_cells'_order": true, "rates": {"about": "log₁₀ of the rate a second of such a move, from each method's mean barrier, with an assumed prefactor of 10¹³ a second, no field, and the film and the charge unchanged. An error of 0.2 eV is 1.5 powers of ten at 400 °C.", "100 °C": {"r²SCAN": -26.7, "r²SCAN+rVV10": -26.3, "PBEsol": -27.1, "HSE06": -27.9, "DD-PBE0": -28.7, "r²SCAN's_slowest_and_fastest_cells": [-35.0, -17.7]}, "400 °C": {"r²SCAN": -9.0, "r²SCAN+rVV10": -8.8, "PBEsol": -9.2, "HSE06": -9.7, "DD-PBE0": -10.1, "r²SCAN's_slowest_and_fastest_cells": [-13.6, -4.0]}}, "by_cell": {"cell 1": {"search": "9 paths that a learned potential proposed, 626 pulls (133 of them drawing together atoms of the film that had lost a bond) and 27 bands met 385 sites and 58 converged saddles, in 32,157 force calls, of which the last 383 gained little or nothing.", "r²SCAN": {"first_site": {"film's_bonds_changed": {"broken": {"Hf–O": 6, "Si–O": 4}, "made": {"Hf–O": 3, "Si–O": 3}}, "neighbours_Å": "O 2.05, O 2.05, O 2.08, O 2.10, Si 2.39", "guest's_Bader_charge_e": 1.17, "cell's_moment_μB": 0.0, "guest's_Hirshfeld_moment_μB": 0.14, "highest_filled_level": {"over_the_film's_valence_edge_eV": 2.09, "share_on_the_guest": 0.45}, "lowest_empty_level": {"over_the_film's_valence_edge_eV": 3.19, "share_on_the_guest": 0.52}, "film's_strain_energy_eV": 8.68, "atoms_within_3.6_Å_of_the_guest_xyz": "O 1.72 0.85 -0.70; O -1.38 1.52 -0.06; O -1.68 -0.53 1.11; O 0.65 -1.13 1.64; Si -1.34 -0.93 -1.74; Si -2.11 1.04 1.35; Hf 1.07 0.21 -2.55; O -1.26 1.72 2.53; Si 2.49 2.24 -0.09; O 1.18 3.19 0.02; O -2.75 -0.02 -2.05; Hf -1.20 -1.87 2.62; O -0.58 -0.86 -3.32; O -1.84 -2.48 -1.65; Hf -1.95 1.94 -2.17; Si 2.12 -1.67 2.27"}, "highest_top": {"distance_from_the_lowest_site_Å": 8.4, "film's_bonds_changed_since_then": {"broken": {"Hf–O": 13, "Si–O": 3}, "made": {"Hf–O": 14, "Si–O": 3}}, "neighbours_Å": "O 1.91, O 2.02, O 2.16, O 2.46, O 2.71, Hf 2.73", "guest's_Bader_charge_e": 0.98, "cell's_moment_μB": 0.0, "guest's_Hirshfeld_moment_μB": 0.04, "highest_filled_level": {"over_the_film's_valence_edge_eV": 2.95, "share_on_the_guest": 0.4}, "lowest_empty_level": {"over_the_film's_valence_edge_eV": 3.94, "share_on_the_guest": 0.53}, "film's_strain_energy_eV": 10.47, "atoms_within_3.6_Å_of_the_guest_xyz": "O -0.97 1.56 -0.50; O 1.41 0.63 -1.30; O -0.11 -1.54 -1.51; O -2.06 -0.96 0.95; O 0.77 -2.51 0.66; Hf 0.57 0.49 2.62; Hf 2.51 1.52 0.26; Hf -0.26 2.86 0.95; Si 0.02 -2.96 -0.69; Hf -0.16 1.12 -2.87; O -1.14 1.57 2.45; O -1.82 0.11 -2.83; O 1.31 3.11 -0.50; O 1.52 2.34 1.98; Si -2.62 -2.28 0.12"}, "hops": [{"top_eV": 2.73, "neighbours_at_the_top_Å": "O 2.01, O 2.02, O 2.05, O 2.17, Si 2.48, Si 2.56", "next_site_eV": 0.45, "neighbours_there_Å": "O 1.85, O 1.89, O 2.31, Si 2.44, Si 2.54, O 2.83", "guest_moves_Å": 3.8, "film's_largest_move_Å": 2.0, "lesser_sites_passed": 7}, {"top_eV": 2.35, "neighbours_at_the_top_Å": "O 1.72, O 2.22, Si 2.52, O 2.53, Si 2.58, O 2.82", "next_site_eV": 0.86, "neighbours_there_Å": "O 1.72, O 2.07, O 2.41, Si 2.43, Hf 2.63", "guest_moves_Å": 1.2, "film's_largest_move_Å": 1.2, "lesser_sites_passed": 1}, {"top_eV": 2.49, "neighbours_at_the_top_Å": "O 1.94, O 1.98, O 2.64", "next_site_eV": 1.56, "neighbours_there_Å": "O 2.02, O 2.11, O 2.37, O 2.38, O 2.47, Si 2.65, Hf 2.72", "guest_moves_Å": 2.2, "film's_largest_move_Å": 1.6, "lesser_sites_passed": 4}, {"top_eV": 2.74, "neighbours_at_the_top_Å": "O 2.02, O 2.08, O 2.10, O 2.16, Hf 2.70, Hf 2.79", "next_site_eV": 1.05, "neighbours_there_Å": "O 2.07, O 2.08, O 2.10, O 2.17, O 2.24, Hf 2.69", "guest_moves_Å": 1.5, "film's_largest_move_Å": 1.3, "lesser_sites_passed": 4}, {"top_eV": 2.99, "neighbours_at_the_top_Å": "O 1.91, O 2.02, O 2.16, O 2.46, O 2.71, Hf 2.73", "next_site_eV": 1.22, "neighbours_there_Å": "O 1.92, O 1.97, O 2.03, O 2.80", "guest_moves_Å": 3.3, "film's_largest_move_Å": 1.3, "lesser_sites_passed": 5}, {"top_eV": 2.54, "top_is": "the highest point of a pull or a band, as no saddle converged", "neighbours_at_the_top_Å": "O 1.91, O 2.13, O 2.16, O 2.46, Hf 2.70", "next_site_eV": 2.28, "neighbours_there_Å": "O 1.85, O 2.05, O 2.19, Hf 3.28", "guest_moves_Å": 1.4, "film's_largest_move_Å": 0.6}], "film's_bonds_changed_at_the_end": {"broken": {"Hf–O": 16, "Si–O": 3}, "made": {"Hf–O": 20, "Si–O": 3}}, "lasting_change_in_the_film_eV": -1.18}}, "cell 2": {"search": "242 pulls and 13 bands met 137 sites and 22 converged saddles, in 8,919 force calls, of which the last 3,670 gained little or nothing.", "r²SCAN": {"lowest_site": {"film's_bonds_changed": {"broken": {"Hf–O": 1}}, "neighbours_Å": "O 1.93, O 2.03, O 2.48, O 2.81", "guest's_Bader_charge_e": 0.76, "cell's_moment_μB": 2.0, "guest's_Hirshfeld_moment_μB": 1.51, "highest_filled_level": {"over_the_film's_valence_edge_eV": 2.69, "share_on_the_guest": 0.62}, "lowest_empty_level": {"over_the_film's_valence_edge_eV": 4.1, "share_on_the_guest": 0.62}, "film's_strain_energy_eV": 2.83, "atoms_within_3.6_Å_of_the_guest_xyz": "O 0.24 0.68 -1.79; O -1.24 -0.18 1.60; O 1.57 1.83 0.55; Hf -1.66 1.74 -1.43; O 2.65 -0.85 -0.35; Hf -2.65 -0.97 0.23; Hf -0.12 2.95 0.98; Si -1.15 0.74 2.97; O 0.44 -3.12 -0.92; O -2.14 2.56 0.52; O -3.26 0.74 -0.63; Hf 3.19 1.26 -0.32; O -1.97 -2.83 0.06; O -0.33 2.08 2.76; O 1.76 -1.12 2.78; O -0.37 3.38 -0.97"}, "highest_top": {"distance_from_the_lowest_site_Å": 4.0, "film's_bonds_changed_since_then": {"made": {"Hf–O": 1}}, "neighbours_Å": "O 1.93, O 2.60, O 2.84", "guest's_Bader_charge_e": 0.54, "cell's_moment_μB": 2.0, "guest's_Hirshfeld_moment_μB": 1.71, "highest_filled_level": {"over_the_film's_valence_edge_eV": 2.66, "share_on_the_guest": 0.52}, "lowest_empty_level": {"over_the_film's_valence_edge_eV": 3.8, "share_on_the_guest": 0.7}, "film's_strain_energy_eV": 1.8, "atoms_within_3.6_Å_of_the_guest_xyz": "O -0.85 -0.58 -1.63; O -2.55 -0.39 0.40; Hf 0.98 -1.21 -2.28; Hf -2.39 0.89 -1.17; O -0.29 -1.67 2.28; O 0.44 0.68 2.89; O 0.69 2.95 0.61; O 2.08 -2.20 -0.64; O -1.63 2.84 -1.04; O 1.71 0.64 -2.96; Si -0.30 -0.62 3.51"}, "hops": [{"top_eV": 1.85, "neighbours_at_the_top_Å": "O 2.00, O 2.14, O 2.46", "next_site_eV": 0.78, "neighbours_there_Å": "O 2.10, O 2.16, O 2.34, O 2.37, Hf 3.01", "guest_moves_Å": 3.3, "film's_largest_move_Å": 0.7, "lesser_sites_passed": 2}, {"top_eV": 2.28, "neighbours_at_the_top_Å": "O 1.93, O 2.60, O 2.84", "next_site_eV": 1.3, "neighbours_there_Å": "O 1.98, O 2.04", "guest_moves_Å": 2.1, "film's_largest_move_Å": 0.7}, {"top_eV": 2.25, "neighbours_at_the_top_Å": "O 2.24, O 2.27, O 2.38, O 2.54", "next_site_eV": 1.54, "neighbours_there_Å": "O 2.10, O 2.16, O 2.17, Si 2.49, O 2.75, Hf 3.46", "guest_moves_Å": 2.3, "film's_largest_move_Å": 0.7, "lesser_sites_passed": 2}, {"top_eV": 2.1, "neighbours_at_the_top_Å": "O 2.10, O 2.15, O 2.16, O 2.66, Hf 2.73", "next_site_eV": 1.03, "neighbours_there_Å": "O 2.08, O 2.15, O 2.25, O 2.30, Hf 2.63, Hf 2.71", "guest_moves_Å": 2.2, "film's_largest_move_Å": 1.0, "lesser_sites_passed": 3}, {"top_eV": 2.15, "neighbours_at_the_top_Å": "O 2.04, O 2.20, O 2.30, Hf 2.59, O 2.61", "next_site_eV": 0.38, "neighbours_there_Å": "O 2.00, O 2.13, O 2.15", "guest_moves_Å": 3.8, "film's_largest_move_Å": 0.7, "lesser_sites_passed": 2}, {"top_eV": 1.23, "neighbours_at_the_top_Å": "O 2.08, O 2.11, O 2.28, O 2.31, O 2.41, Hf 2.55, Hf 2.71", "next_site_eV": 1.09, "neighbours_there_Å": "O 2.10, O 2.16, O 2.16, O 2.17, Hf 2.52, O 2.60, Hf 2.81", "guest_moves_Å": 1.6, "film's_largest_move_Å": 0.7, "lesser_sites_passed": 1}], "film's_bonds_changed_at_the_end": {"broken": {"Hf–O": 1}, "made": {"Hf–O": 2}}, "lasting_change_in_the_film_eV": 0.0}}, "cell 3": {"search": "4 paths that a learned potential proposed, 582 pulls (86 of them drawing together atoms of the film that had lost a bond) and 20 bands met 376 sites and 46 converged saddles, in 29,212 force calls, of which the last 8,243 gained little or nothing.", "r²SCAN": {"lowest_site": {"film's_bonds_changed": {"broken": {"Hf–O": 6, "Si–O": 2}, "made": {"Hf–O": 5, "Si–O": 1}}, "neighbours_Å": "O 1.88, O 1.95, O 2.17, Si 2.50, Hf 2.98", "guest's_Bader_charge_e": 1.21, "cell's_moment_μB": 2.0, "guest's_Hirshfeld_moment_μB": 1.32, "highest_filled_level": {"over_the_film's_valence_edge_eV": 2.79, "share_on_the_guest": 0.48}, "lowest_empty_level": {"over_the_film's_valence_edge_eV": 3.71, "share_on_the_guest": 0.48}, "film's_strain_energy_eV": 10.42, "atoms_within_3.6_Å_of_the_guest_xyz": "O 0.89 0.91 1.39; O -1.19 0.63 -1.40; O 1.26 0.33 -1.74; Si -1.97 -0.51 1.44; Hf -0.56 -2.84 0.68; Hf -0.10 1.37 -3.03; Si 2.90 0.29 -1.73; O -3.39 -0.05 0.74; Si 1.51 1.24 2.88; O -2.25 -2.17 1.66"}, "highest_top": {"distance_from_the_lowest_site_Å": 5.1, "film's_bonds_changed_since_then": {"broken": {"Hf–O": 5, "Si–O": 2}, "made": {"Hf–O": 6, "Si–O": 2}}, "neighbours_Å": "O 2.16, O 2.25, O 2.32, O 2.32, Hf 2.71, Si 3.29", "guest's_Bader_charge_e": 0.81, "cell's_moment_μB": 4.0, "guest's_Hirshfeld_moment_μB": 2.81, "highest_filled_level": {"over_the_film's_valence_edge_eV": 3.22, "share_on_the_guest": 0.51}, "lowest_empty_level": {"over_the_film's_valence_edge_eV": 3.99, "share_on_the_guest": 0.39}, "film's_strain_energy_eV": 2.79, "atoms_within_3.6_Å_of_the_guest_xyz": "O 0.85 -0.71 1.86; O 1.66 1.23 -0.90; O -1.76 -0.93 1.19; O 0.59 1.85 1.28; Hf 2.31 0.73 1.22; O -2.61 1.75 0.72; Si -1.95 2.61 -0.46; Hf 1.62 -2.62 1.34; O 3.09 -1.17 0.66; Si -2.57 -2.19 0.51; O -1.06 1.00 3.11; Hf -0.57 -0.94 3.35; O -0.59 3.51 -0.36; O -1.49 -3.28 -0.02"}, "hops": [{"top_eV": 1.55, "neighbours_at_the_top_Å": "O 1.87, O 1.93, O 2.04, Si 2.44, Hf 2.90", "next_site_eV": 0.17, "neighbours_there_Å": "O 1.88, O 1.92, Si 2.37, O 2.52", "guest_moves_Å": 0.2, "film's_largest_move_Å": 2.6, "lesser_sites_passed": 3}, {"top_eV": 3.45, "neighbours_at_the_top_Å": "O 1.97, O 2.00, O 2.07, O 2.24, Si 2.31", "next_site_eV": 2.43, "neighbours_there_Å": "O 2.02, O 2.11, O 2.17, O 2.28, Si 2.48", "guest_moves_Å": 2.2, "film's_largest_move_Å": 1.7, "lesser_sites_passed": 5}, {"top_eV": 3.44, "neighbours_at_the_top_Å": "O 2.04, O 2.05, O 2.13, O 2.20", "next_site_eV": 2.34, "neighbours_there_Å": "O 2.01, O 2.06, O 2.06", "guest_moves_Å": 0.7, "film's_largest_move_Å": 1.9, "lesser_sites_passed": 3}, {"top_eV": 3.55, "neighbours_at_the_top_Å": "O 2.16, O 2.25, O 2.32, O 2.32, Hf 2.71, Si 3.29", "next_site_eV": 2.03, "neighbours_there_Å": "O 2.12, O 2.19, O 2.29, O 2.54, Hf 2.68", "guest_moves_Å": 3.3, "film's_largest_move_Å": 1.5, "lesser_sites_passed": 4}, {"top_eV": 3.32, "neighbours_at_the_top_Å": "O 2.00, O 2.08, O 2.50, O 2.54, Hf 2.66, O 2.67, Hf 2.67", "next_site_eV": 2.25, "neighbours_there_Å": "O 2.04, O 2.12, O 2.14, O 2.18, Hf 2.59, Hf 2.76", "guest_moves_Å": 2.9, "film's_largest_move_Å": 1.0, "lesser_sites_passed": 4}, {"top_eV": 3.17, "neighbours_at_the_top_Å": "O 2.05, O 2.10, O 2.10, O 2.43, Hf 2.54, Hf 2.69", "next_site_eV": 1.85, "neighbours_there_Å": "O 1.96, O 1.97, O 2.29, O 2.34, Si 2.47, Hf 2.77", "guest_moves_Å": 3.6, "film's_largest_move_Å": 1.4, "lesser_sites_passed": 11}], "film's_bonds_changed_at_the_end": {"broken": {"Hf–O": 10, "Si–O": 2}, "made": {"Hf–O": 7, "Si–O": 2}}, "lasting_change_in_the_film_eV": -4.28}}}, "doubts": ["Some of these results are doubtful; see the notes after them."], "notes_on_the_results": {"doubts": ["The search in cell 1 was still finding lower chains or sites near its end.", "At the highest top in cell 3, the state in r²SCAN and r²SCAN+rVV10 has a moment of about 4 μB, but the structure was found with 2.", "At the highest top in cell 3, the program questions the state or energy in r²SCAN, r²SCAN+rVV10 and PBEsol (changed_orbitals).", "At the highest top in cell 3, the program questions the state or energy in DD-PBE0 (unconfirmed_state)."]}, "run_times": ["further relaxations at one charge, in r²SCAN at the searches' cutoff, in our DFT code, 3 runs (109 atoms): 143 to 276 s each on one H100.", "a stretch of the search for hops, in r²SCAN at the searches' cutoff, in our DFT code, 6 runs (109 atoms): 641 to 4,231 s each on one H100.", "searches for saddles and their ends with a learned potential, and not DFT, 4 runs (109 atoms): 413 to 664 s each on one shared H100.", "saddles from proposed paths, in r²SCAN at the searches' cutoff, in our DFT code, 2 runs (109 atoms): 278 s each on one H100.", "single points in r²SCAN, with the search for lower states, in our DFT code, 11 runs (108 to 109 atoms): 95 to 2,064 s each on 8 vCPUs (AMD EPYC 9755).", "single points in r²SCAN, then r²SCAN+rVV10, then PBEsol, with the search for lower states, in our DFT code, 8 runs (109 atoms): 323 to 1,431 s each on 8 vCPUs (AMD EPYC 9755).", "single points in HSE06, then DD-PBE0, with the search for lower states, in our DFT code, 8 runs (109 atoms): 42 to 122 s each on one H100.", "relaxations of the film with the guest taken out, in r²SCAN at the searches' cutoff, in our DFT code, 3 runs (108 atoms): 374 to 638 s each on 4 vCPUs (AMD EPYC 9755)."]}